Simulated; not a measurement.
{"formula": "TcP4", "space_group": "Pbca", "property": "relaxed structure and formation energy", "method": {"name": "r²SCAN", "program": "dft", "known_error": "On compounds other than oxides and halides in our tests, it missed measured formation enthalpies by 0.06 eV per atom and volumes by 1.6% on average. Its competing phases and elements may have used any of our builds. Put on one zero, their energies agreed within 0.13 meV per atom in nine of ten, but about one magnetic run in fifty ended in another state."}, "notes": ["A learned potential took the relaxation's first steps, and DFT finished it. No distortion of lower symmetry was looked for, except any that an order of spins or orbitals brings, so the crystal may be unstable against one.", "The hull is built from a list of measured and predicted phases of these elements, in the same method. Most of those were relaxed by a learned potential and then loosely by DFT, which in a few left the potential's cell as it was.", "In our tests the cohesive energies of 22 transition metals missed by 0.4 eV per atom on average, and a compound carries its elements' errors in proportion.", "The density takes Tc's mass number as 98.", "A label such as P1 counts that element's sites, in the structure's order.", "The formation energy is relative to hcp Tc and black P (measured enthalpies usually start from red P or else from white P, which lies higher).", "Technetium has no stable isotope, so this crystal is radioactive."], "caution": "Some of these results are doubtful; see the notes after them.", "structure": {"cell": {"a": 6.265, "b": 9.252, "c": 10.861}, "sites": [["Tc", "8c", 0.1212, 0.1091, 0.0755], ["P", "8c", 0.0022, 0.2076, 0.4304], ["P", "8c", 0.0598, 0.2177, 0.7355], ["P", "8c", 0.1902, 0.5534, 0.7383], ["P", "8c", 0.2418, 0.5433, 0.4187]], "relaxed_in": "r²SCAN", "before_relaxation": {"source": "a calculated one from the Materials Project", "space_group": "Pbca", "cell": {"a": 6.257, "b": 9.238, "c": 10.846}, "sites": [["Tc", "8c", 0.1213, 0.109, 0.0757], ["P", "8c", 0.0026, 0.2075, 0.4303], ["P", "8c", 0.0601, 0.2176, 0.7358], ["P", "8c", 0.1899, 0.5537, 0.7388], ["P", "8c", 0.242, 0.5433, 0.4187]]}}, "values": {"formation_energy_eV_per_atom": -0.491, "energy_above_hull_meV_per_atom": 0, "cohesive_energy_eV_per_atom": 4.45, "band_gap_eV": 1.0, "gap_is_direct": true, "least_direct_gap_eV": 1.0, "density_g_per_cm3": 4.68, "volume_Å3_per_atom": 15.74, "magnetic_order": "none", "dimensions_of_bonding": 3, "is_polar": false, "nearest_neighbours_Å": {"P–P": 2.18, "Tc–P": 2.34}, "neighbours": {"Tc": "6 P at 2.34 to 2.56 Å and 1 Tc at 3.01 Å [TcP₆ octahedron, angles 84 to 100°]", "P1": "2 P at 2.21 and 2.26 Å and 2 Tc at 2.43 and 2.56 Å", "P2": "3 P (1 at 2.18, 1 at 2.20 and 1 at 2.26 Å) and 1 Tc at 2.39 Å", "P3": "3 P (1 at 2.18 and 2 at 2.20 Å) and 1 Tc at 2.36 Å", "P4": "2 P at 2.20 and 2.21 Å and 2 Tc at 2.34 and 2.35 Å"}, "lowest_mixture_of_other_formulas": [{"formula": "TcP3", "space_group": "Pnma", "share_of_atoms": 0.8, "formation_energy_eV_per_atom": -0.526, "structure_is_from": "the Materials Project"}, {"formula": "P", "share_of_atoms": 0.2}], "energy_above_that_mixture_meV_per_atom": -70}, "measured": ["Measured: density 4.75 g/cm³ (r (orthorhombic), 298 K, X-ray density)."], "notes_on_the_results": {"notes": ["Through its 6 P, Tc shares an edge with 1 Tc, and corners with 2 Tc (Tc–P–Tc 123°).", "Another structure of this formula, one built by analogy with a form of MnP₄, in space group C2/c, lies 2 meV per atom above the crystal, which counts as a tie, and has nearly the same volume.", "The relaxed crystal is itself among the listed phases, one from the Materials Project, and the Materials Project or the COD lists a sample in its space group.", "No moments survive from a start with parallel spins.", "The band gap is direct, at Γ.", "At its size, the gap in r²SCAN is typically 20 to 40% too narrow, by our tests, and can be under half the real one."]}, "run_times": {"relaxation_and_ground_state": ["The learned potential PET-MAD, first guess at the structure, which DFT may not use (40 atoms): 13 s on 4 vCPUs (Intel Xeon).", "r²SCAN single point, 3 runs (40 atoms): from 13 s (16 k-points, spin-polarised) to 17 s (64 k-points) on 16 vCPUs (AMD EPYC), summing to 45 s.", "r²SCAN relaxation (40 atoms, 36 k-points, 6 steps): 18 s on 16 vCPUs (AMD EPYC).", "r²SCAN single point with band energies, 4 runs (40 atoms, 54 k-points): from 12 s (bands at 6 k-points) to 30 s (bands at 69 k-points) on 16 vCPUs (AMD EPYC), summing to 73 s.", "Together these used 37 vCPU-minutes."]}}